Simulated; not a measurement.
{"formula": "SrNi2AsP", "space_group": "I4mm", "property": "orbital make-up of the electronic states", "method": {"name": "r²SCAN, with Löwdin's projections of the states", "program": "our DFT code", "known_error": "In our tests on 61 crystals, our DFT code and VASP agreed within 0.05 eV on a centre and 1 point on a share nine times in ten, but another choice of orbitals often changes a share by 10 to 60% of itself, and typically moves a centre by 0.1 eV, or by 0.3 for an early metal's d and 0.7 for a metal's p."}, "notes": ["Our DFT code projects the states on free atoms' orbitals, made orthogonal by Löwdin's method, and our own script averages over energy, so counts and shares are approximate.", "A shell's centre is the mean energy of the middle 80% of its filled states, over all its element's atoms, and its marks are the means around their 10% and 90% points. Its count includes its share of the bonds, so a formally empty shell has one too.", "Energies are from the Fermi level, and states are counted down to −12 eV, or −17 for As 4s, As 4p and P 3p. A shell may have gaps between its marks, so its centre is a mean and needn't be a level. Weight in a distant band can pull a mark far out, and the centre too.", "Densities of states are of both spins, and are converged to about 5%, except beside narrow peaks and in dips. Those at the Fermi level are averaged over about 0.1 eV, so beside a steep edge they take in its tail.", "The rest of the states lies in shells that aren't named, such as most elements' outer s, or in no orbital, as between the atoms. Most metals' empty p shells aren't projected on, so their neighbours' counts and shares take in part of that weight.", "The empty d shell of Sr is projected on for the shares, and not for the counts.", "The d shell of Sr is wide enough to take in part of the neighbours' states, so its weight at the Fermi level can be too high."], "structure": {"cell": {"a": 3.969, "c": 11.128}, "sites": [["Sr", "2a", 0, 0, 0], ["Ni", "4b", 0, 0.5, 0.241], ["As", "2a", 0, 0, 0.3531], ["P", "2a", 0, 0, 0.6506]], "relaxed_in": "r²SCAN", "starting_structure": "a calculated one from the Open Quantum Materials Database"}, "values": {"filled_shells": {"Ni 3d": {"electrons_per_atom": 8.9, "centre_eV": -2.34, "lower_mark_eV": -4.2, "upper_mark_eV": -0.8}, "As 4s": {"electrons_per_atom": 1.7, "centre_eV": -11.74, "lower_mark_eV": -12.6, "upper_mark_eV": -7.5}, "As 4p": {"electrons_per_atom": 4.1, "centre_eV": -3.85, "lower_mark_eV": -5.7, "upper_mark_eV": -0.8}, "P 3p": {"electrons_per_atom": 4.1, "centre_eV": -4.17, "lower_mark_eV": -5.9, "upper_mark_eV": -0.9}}, "states_at_the_fermi_level_per_eV_per_atom": 0.61, "mean_states_per_eV_per_atom_in_ranges_from_the_fermi_level": {"−1.5 to 0 eV": 0.68, "−0.3 to 0 eV": 0.65, "0 to 0.3 eV": 0.61, "0 to 1.5 eV": 0.44}, "shares_at_the_fermi_level_percent": {"Ni 3d": 48, "As 4p": 16, "P 3p": 16, "Sr 4d": 12, "As 4s": 1, "the rest": 6}, "states_at_the_fermi_level_per_eV_per_atom_of_its_element": {"Sr 4d": 0.38, "Ni 3d": 0.73, "As 4s": 0.033, "As 4p": 0.5, "P 3p": 0.49}}, "ground_state": {"method": "r²SCAN", "program": "our DFT code", "energy_above_hull_meV_per_atom": 62, "magnetic_order": "none"}, "notes_on_the_results": {"notes": ["Within 1.5 eV of the Fermi level the density of states, per eV and atom and averaged over about 0.1 eV, is highest (1.18) at −0.75 eV. It stays above half of that from −0.93 to +0.23 eV. Within 1.5 eV of the Fermi level it is lowest (0.22) at the upper end of that range."]}, "run_times": {"this_property": ["Our DFT code, r²SCAN single point with density of states, 2 runs (5 atoms, 10×10×10 k-mesh, 18×18×18 k-mesh for the density of states): 19 to 25 s each on 16 vCPUs (AMD EPYC).", "Of these, the runs added for the analysis of the shells (methods run: r²SCAN) used 5.1 vCPU-minutes.", "Of these, the runs added for the analysis of the Fermi level (methods run: r²SCAN) used 6.7 vCPU-minutes.", "A calculation may also rest on runs that weren't added for it."]}}